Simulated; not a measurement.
{"what": "The least recoil energy that knocks Al off a surface, as in sputtering and in the ion step of plasma atomic layer etching", "surface": "bare Al(111), then modified (added H: 18 in the cell, or 21.8 per nm²)", "kick": "It's given to the Al atom, along the outward normal.", "series": "Other records change the material, its ending, the modifier, its coverage, the kicked atoms or the angle.", "method": "Born–Oppenheimer molecular dynamics in plane-wave PAW DFT, with r²SCAN in VASP, a cutoff of 400 eV and no dipole correction. It has a shifted 2×2 mesh, Gaussian smearing of 0.2 eV, whose free energy it follows, and the PAW files Al and H.", "search": "The kicked atoms are given one common velocity, and the rest start still, at 0 K. Velocity Verlet moves them on VASP's forces, with no thermostat and a time step that keeps each move under about 0.1 Å. As bonds stretch, the electrons are solved again from spin-polarised starts, and a lower state is taken. A trial near the threshold then goes back to about where that state became the lower. The energy that it still gains is added to the outward motion of the kicked atoms and their ligands. A trial ends once the leading atom has turned back, or has come clear, with whatever it carries, by 2.5 Å more than the covalent radii's sum and at least 4 Å, or by 0.8 Å less once it's over the whole slab and pulled by under 0.2 eV/Å. One that does neither in 1.6 ps or 700 steps, or that nears the slab's next image, counts as not leaving. One that is clear counts as leaving if it has energy to spare. That is its kinetic energy along the normal, less the binding that remains and the numerical drift of the total energy, of which a hot molecule, or one with atoms that weren't kicked, is charged only its rise's share. The binding comes from the slab and the fragment calculated apart, each neutral and as it stands. Kicks are tried until one that takes it off and one that doesn't lie within 6%. That assumes that a stronger kick never does less, which can fail where the atom runs into others or can take them with it. Where that seemed likely, a weaker kick was tried too.", "limits": "This is one site and one direction, and counts only the first flight. What leaves is taken to be neutral, and the electrons stay in their lowest state that was found. Their total spin is free to change, which a real flight may be too quick for, and would then cost more. There are no vibrations, which would spread the threshold, and no spin–orbit coupling, which would lower it for a heavy open-shell atom. It isn't the ion energy at which sputtering begins, since an ion passes on only part of its energy, and that has to be turned outwards.", "check_against_measurements": "Three thresholds in r²SCAN were checked against electron-beam damage. A threshold's largest part is the energy to free an atom, which was checked by 24 elements' cohesive energies, without zero-point or spin–orbit terms. In r²SCAN those are a mean of 0.36 eV (6%) off, and the differences between elements 0.51 eV (25%), of which 94% have the right sign. The three thresholds meet the marks that were set beforehand, but those differences miss theirs, of 20%, so a comparison between elemental solids is rough. Al's own cohesive energy is 3.61 eV, 6.5% over the measured one (Kittel, 2005). Its bonds to other elements weren't checked.", "slab": "Al₆₀H₁₈, over 83 Å². The slab was cut from the bulk crystal, with 5 atomic layers. The lowest 2 are held at the bulk's places. The modified layer is the lowest, in r²SCAN+rVV10 in our DFT code, of those that learned potentials proposed after 22,584 trial structures. A plasma leaves a layer that is less ordered, and often thicker. Its lattice is r²SCAN+rVV10's, from our DFT code. Its free atoms were relaxed in r²SCAN in VASP, to a largest force of 0.04 eV/Å.", "threshold_in_r²SCAN": {"eV": 6.73, "between_eV": [6.546, 6.906], "found": "as the middle of those two kicks, to within 2.7%", "the_Al_leaves_just_above_it_as": "AlH₃"}, "the_kicked_atoms": {"about": "In r²SCAN, before the kick. Bonds are judged by distance, up to 1.25 times the covalent radii's sum, but none is counted between a compound's cations, and only one for an H on a non-metal. Bader's charges scatter by about 0.1 e between like atoms.", "kicked_mass_Da": 27.0, "depth_of_the_Al_under_the_highest_atom_Å": 3.12, "bonds_to_the_rest_Å": {"Al–H": [1.7, 1.73, 1.76, 1.76, 1.77, 1.79]}, "in_the_way": "Going straight, a kicked Al would pass 1.12 Å from H 68. They're 1.73 Å apart at rest, and their covalent radii sum to 1.52. That atom is carried off too.", "Bader_charges_e": {"the_kicked_Al": 2.24, "mean_of_the_atoms_that_hold_it": {"H": -0.78}}}, "frozen_removal_energy": {"about": "The energy to take the kicked atoms far away with every atom frozen, theirs and the slab's, as single points on the r²SCAN structure. The slab and the free atoms are each neutral, and each the lowest that a few starting spins led to. The other methods start from r²SCAN's electronic states, and only rVV10 has long-range dispersion. Nothing relaxes, so it's more than a desorption energy.", "eV": {"r²SCAN": 7.58, "r²SCAN+rVV10": 7.71, "PBEsol": 7.35, "RPBE": 6.63}, "the_methods": "agree that it costs energy", "spread_eV": 1.08, "spread_%_of_r²SCAN's": 14.3, "moments_in_r²SCAN_μB": {"free Al": 1, "the slab that is left": 0.0}}, "trials_in_r²SCAN": [{"kick_eV": 5.564, "outcome": "the Al turned back", "after_fs": 341, "steps_calculated": 250, "highest_rise_Å": 5.23, "drift_of_the_total_energy_%_of_the_kick": 0.1}, {"kick_eV": 6.546, "outcome": "the Al turned back", "after_fs": 375, "steps_calculated": 302, "highest_rise_Å": 6.79, "drift_of_the_total_energy_%_of_the_kick": 0.1}, {"kick_eV": 6.906, "outcome": "AlH₃ leaves", "after_fs": 244, "steps_calculated": 209, "highest_rise_Å": 6.46, "kinetic_energy_along_the_normal_eV": 0.28, "binding_that_remains_eV": 0.03, "spare_eV": 0.25, "drift_of_the_total_energy_%_of_the_kick": 0.0}, {"kick_eV": 7.155, "outcome": "AlH₃(AlH₃) leaves", "after_fs": 389, "steps_calculated": 341, "highest_rise_Å": 6.74, "kinetic_energy_along_the_normal_eV": 0.18, "binding_that_remains_eV": 0.07, "spare_eV": 0.11, "drift_of_the_total_energy_%_of_the_kick": 0.0}, {"kick_eV": 8.451, "outcome": "AlH₃ leaves", "after_fs": 167, "steps_calculated": 161, "highest_rise_Å": 7.26, "kinetic_energy_along_the_normal_eV": 1.77, "binding_that_remains_eV": 0.08, "spare_eV": 1.72, "drift_of_the_total_energy_%_of_the_kick": -0.8}, {"kick_eV": 10.91, "outcome": "AlH₃ leaves", "after_fs": 125, "steps_calculated": 139, "highest_rise_Å": 7.54, "kinetic_energy_along_the_normal_eV": 4.68, "binding_that_remains_eV": -0.01, "spare_eV": 4.69, "drift_of_the_total_energy_%_of_the_kick": -0.1}], "the_slowest_flight_that_left": {"about": "In r²SCAN, after the kick of 6.906 eV. The rise, the kinetic energy and the pull are along the normal, for the centre of mass of the kicked atoms with any ligands that hung on them, less any that have broken away. Their moment is that within the PAW spheres, which hold only part of it.", "columns": ["fs", "rise_Å", "kinetic_energy_eV", "the_cell's_potential_energy_eV", "pull_back_eV_per_Å", "moment_μB"], "rows": [[7.95, 0.54, 5.39, 1.02, 4.21, 0.0], [16.42, 1.01, 3.77, 1.99, 2.44, 0.0], [27.07, 1.53, 2.78, 2.67, 1.81, 0.0], [38.74, 2.02, 2.45, 3.09, 0.18, 0.0], [51.76, 2.52, 1.62, 3.46, 1.31, 0.0], [68.2, 3.03, 0.91, 3.58, 1.64, 0.0], [88.67, 3.52, 0.65, 3.45, 0.73, 0.0], [109.33, 4.02, 0.94, 3.3, 0.46, 0.0], [128.18, 4.51, 1.06, 3.54, 0.2, 0.0], [147.07, 5.0, 0.7, 4.33, 1.72, 0.0], [174.56, 5.51, 0.47, 4.41, 0.51, 0.0], [210.22, 6.01, 0.27, 4.57, -0.33, 0.0]], "hardest_pull_eV_per_Å": 4.28, "at_a_rise_of_Å": 0.45, "as_AlH₃_comes_clear": {"angle_from_the_normal_deg": 51, "kinetic_energy_of_its_sideways_motion_eV": 0.43, "kinetic_energy_of_its_rotation_and_vibration_eV": 0.27, "kinetic_energy_of_the_slab_eV": 1.28, "largest_move_of_an_atom_of_the_slab_Å": 3.64}}, "least_energy_of_a_particle_that_could_give_the_kick": {"about": "By the kinematics of one elastic head-on collision, from the r²SCAN threshold. They hold only for one direct hit from behind the atom, as by an electron that has crossed a thin foil, and aren't thresholds for a plasma's ions.", "an_ion_eV": {"He": 14.9, "Ne": 6.87, "Ar": 6.99, "Kr": 9.13, "Xe": 11.9}, "an_electron_keV": 76.9}, "tests_of_the_method": {"The frozen removal energy in r²SCAN on a shifted 4×4 mesh": {"eV": 7.51, "difference_eV": -0.07, "difference_%": -0.9}}, "structure": {"about": "In Å, with atoms counted from 0.", "cell": [[9.77, 0.0, 0.0], [-4.885, 8.461, 0.0], [0.0, 0.0, 27.9]], "symbols": ["Al", "Al", "Al", "Al", "Al", "Al", "Al", "Al", "Al", "Al", "Al", "Al", "Al", "Al", "Al", "Al", "Al", "Al", "Al", "Al", "Al", "Al", "Al", "Al", "Al", "Al", "Al", "Al", "Al", "Al", "Al", "Al", "Al", "Al", "Al", "Al", "Al", "Al", "Al", "Al", "Al", "Al", "H", "H", "H", "Al", "Al", "Al", "Al", "Al", "Al", "Al", "Al", "Al", "Al", "Al", "Al", "Al", "Al", "Al", "Al", "Al", "Al", "H", "H", "H", "H", "H", "H", "H", "H", "H", "H", "H", "H", "H", "H", "H"], "positions": [[-1.628, 2.82, 2.0], [-1.628, 5.64, 2.0], [-4.071, 7.051, 2.0], [0.814, 1.41, 2.0], [0.814, 4.23, 2.0], [3.256, 0.0, 2.0], [3.256, 2.82, 2.0], [3.256, 5.64, 2.0], [0.814, 7.051, 2.0], [5.699, 1.41, 2.0], [5.699, 4.23, 2.0], [8.141, 0.0, 2.0], [-0.814, 1.41, 4.303], [-0.814, 4.23, 4.303], [-3.256, 5.64, 4.303], [1.628, 0.0, 4.303], [1.628, 2.82, 4.303], [-0.814, 7.051, 4.303], [4.071, 1.41, 4.303], [4.071, 4.23, 4.303], [1.628, 5.64, 4.303], [6.513, 0.0, 4.303], [6.513, 2.82, 4.303], [4.071, 7.051, 4.303], [0.013, -0.001, 6.652], [0.005, 2.823, 6.714], [-2.453, 4.22, 6.663], [-2.45, 7.049, 6.652], [2.442, 1.425, 6.689], [0.004, 5.642, 6.644], [-4.075, 7.023, 9.049], [0.813, 1.404, 9.018], [-1.63, 2.901, 9.074], [-1.627, 5.626, 8.989], [3.261, -0.072, 9.037], [0.806, 4.232, 9.096], [-3.127, 5.714, 12.903], [1.708, 0.029, 11.327], [-0.83, 1.461, 11.257], [-0.507, 6.218, 14.557], [-0.491, 7.061, 11.493], [1.577, 2.717, 11.339], [-3.095, 7.475, 12.839], [-2.941, 3.991, 12.623], [-0.483, 7.317, 13.33], [4.886, 0.007, 6.675], [4.877, 2.835, 6.703], [2.426, 4.217, 6.654], [2.431, 7.049, 6.642], [7.32, 1.431, 6.672], [4.892, 5.646, 6.647], [0.808, 7.01, 9.014], [5.674, 1.429, 9.008], [3.251, 2.888, 9.1], [3.247, 5.626, 8.948], [8.142, -0.05, 8.958], [5.688, 4.243, 9.092], [1.854, 5.397, 12.987], [6.584, 0.144, 11.182], [4.065, 1.437, 11.288], [3.931, 6.338, 14.382], [4.146, 7.053, 11.38], [6.463, 2.853, 11.357], [1.938, 3.733, 12.656], [4.913, 2.602, 12.256], [3.857, 6.883, 15.857], [4.255, 7.375, 13.127], [2.994, 5.791, 11.747], [5.53, 5.626, 14.224], [-1.766, 5.9, 11.789], [3.227, 4.868, 14.03], [0.585, 5.699, 11.91], [-0.414, 6.772, 16.025], [0.591, 5.009, 14.224], [-4.405, 5.769, 11.779], [-1.953, 5.471, 14.227], [2.104, 6.859, 13.798], [-0.01, 2.597, 12.249]], "held_atoms": [0, 1, 2, 3, 4, 5, 6, 7, 8, 9, 10, 11, 12, 13, 14, 15, 16, 17, 18, 19, 20, 21, 22, 23], "kicked_atoms": [36], "direction_of_the_kick": [0, 0, 1], "moves_of_over_0.2_Å_by_the_end_of_the_trial_at_6.906_eV": {"Al 33": [0.01, -0.04, 0.59], "Al 35": [0.1, 0.01, 0.27], "Al 36": [2.67, -0.31, 6.46], "Al 38": [0.0, -0.29, 0.2], "Al 39": [-0.61, 0.11, 0.76], "Al 40": [-0.36, 0.21, 0.63], "Al 41": [0.0, 0.01, 0.23], "H 42": [0.68, -2.08, 2.91], "H 43": [1.37, 0.53, 7.63], "H 44": [-0.95, -0.62, 0.25], "Al 57": [-0.34, 0.18, 0.66], "Al 58": [-0.02, -0.26, -0.04], "Al 60": [-1.78, 1.14, 1.08], "Al 61": [-0.14, 0.35, 1.39], "Al 62": [0.09, -0.31, -0.12], "H 63": [-0.07, 0.29, 0.5], "H 65": [-1.66, 0.92, 1.15], "H 66": [-1.04, 0.7, 1.07], "H 67": [-0.44, 0.54, 0.6], "H 68": [3.26, 1.15, 4.51], "H 69": [-0.03, 0.06, -0.39], "H 70": [-0.63, 1.1, 0.92], "H 71": [-0.29, 0.07, 0.64], "H 72": [-0.47, 1.08, -0.33], "H 73": [-0.32, 0.22, 0.93], "H 74": [-0.21, 0.83, 1.71], "H 75": [3.11, -0.64, 5.02], "H 76": [-1.23, 0.51, 0.69]}}, "run_times": ["r²SCAN relaxation in VASP (78 atoms): 1,079 s on 32 vCPUs (AMD EPYC).", "single point in VASP (r²SCAN), 8 runs (70 to 78 atoms): 109 to 710 s each on 32 vCPUs (AMD EPYC, Intel Xeon).", "single points of a free atom or molecule in VASP, in several spin states (r²SCAN), 5 runs (1 to 8 atoms): 30 to 71 s each on 16 vCPUs (AMD EPYC, Intel Xeon).", "a leg of a r²SCAN trajectory in VASP, 12 runs (78 atoms): 2,044 to 9,126 s each on 32 vCPUs (AMD EPYC, Intel Xeon).", "single points in VASP (r²SCAN, r²SCAN+rVV10, PBEsol, RPBE), 2 runs (77 to 78 atoms): 227 to 255 s each on 32 vCPUs (AMD EPYC).", "single points of a free atom or molecule in VASP, in several spin states (r²SCAN, r²SCAN+rVV10, PBEsol, RPBE) (1 atoms): 40 s on 16 vCPUs (AMD EPYC).", "r²SCAN single point in VASP, with Bader's charges by critic2 (78 atoms): 162 s on 32 vCPUs (Intel Xeon)."]}